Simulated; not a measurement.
{"formula": "ScZrZnAl", "space_group": "P4mm", "property": "orbital make-up of the electronic states", "method": {"name": "r²SCAN, with Löwdin's projections of the states", "program": "our DFT code", "known_error": "In our tests on 61 crystals, our DFT code and VASP agreed within 0.05 eV on a centre and 1 point on a share nine times in ten, but another choice of orbitals often changes a share by 10 to 60% of itself, and typically moves a centre by 0.1 eV, or by 0.3 for an early metal's d and 0.7 for a metal's p."}, "notes": ["Our DFT code projects the states on free atoms' orbitals, made orthogonal by Löwdin's method, and our own script averages over energy, so counts and shares are approximate.", "A shell's centre is the mean energy of the middle 80% of its filled states, over all its element's atoms, and its marks are the means around their 10% and 90% points. Its count includes its share of the bonds, so a formally empty shell has one too.", "In our tests against measurement (in arXiv:1505.05245 and arXiv:2007.11150), r²SCAN put the d states of Zn and Cd 1.6 to 3.2 eV too high.", "Energies are from the Fermi level, and states are counted down to −17 eV. A shell may have gaps between its marks, so its centre is a mean and needn't be a level. Weight in a distant band can pull a mark far out, and the centre too.", "Densities of states are of both spins, and are converged to about 5%, except beside narrow peaks and in dips. Those at the Fermi level are averaged over about 0.1 eV, so beside a steep edge they take in its tail.", "The rest of the states lies in shells that aren't named, such as most elements' outer s, or in no orbital, as between the atoms. Most metals' empty p shells aren't projected on, so their neighbours' counts and shares take in part of that weight.", "The d shell of Sc is wide enough to take in part of the neighbours' states, so its weight in the filled states and at the Fermi level can be too high."], "caution": "The crystal's structure or ground state is in some doubt; see the notes after the results.", "values": {"filled_shells": {"Sc 3d": {"electrons_per_atom": 2.1, "centre_eV": -1.89, "lower_mark_eV": -5.0, "upper_mark_eV": -0.4}, "Zr 4d": {"electrons_per_atom": 3.4, "centre_eV": -1.94, "lower_mark_eV": -5.0, "upper_mark_eV": -0.5}, "Zn 3d": {"electrons_per_atom": 9.9, "centre_eV": -7.5, "lower_mark_eV": -7.6, "upper_mark_eV": -7.3}, "Al 3p": {"electrons_per_atom": 2.5, "centre_eV": -2.71, "lower_mark_eV": -5.8, "upper_mark_eV": -1.0}}, "states_at_the_fermi_level_per_eV_per_atom": 0.3, "mean_states_per_eV_per_atom_in_ranges_from_the_fermi_level": {"−1.5 to 0 eV": 0.6, "−0.3 to 0 eV": 0.25, "0 to 0.3 eV": 0.53, "0 to 1.5 eV": 0.95}, "shares_at_the_fermi_level_percent": {"Sc 3d": 48, "Zr 4d": 35, "Al 3p": 5, "Zn 3d": 1, "the rest": 11}, "states_at_the_fermi_level_per_eV_per_atom_of_its_element": {"Sc 3d": 0.57, "Zr 4d": 0.43, "Zn 3d": 0.007, "Al 3p": 0.063}}, "structure": {"cell": {"a": 3.3, "c": 6.882}, "sites": [["Sc", "1a", 0, 0, 0], ["Zr", "1a", 0, 0, 0.4831], ["Zn", "1b", 0.5, 0.5, 0.233], ["Al", "1b", 0.5, 0.5, 0.7428]], "relaxed_in": "r²SCAN", "starting_structure": "a calculated one from the Alexandria database"}, "ground_state": {"method": "r²SCAN", "program": "our DFT code", "energy_above_hull_meV_per_atom": 52, "magnetic_order": "ferromagnetic", "kind_of_order_is_decided_in_this_method": false}, "notes_on_the_results": {"notes": ["Within 1.5 eV of the Fermi level the density of states, per eV and atom and averaged over about 0.1 eV, is highest (1.26) at +1.20 eV. Within 1.5 eV of the Fermi level it is lowest (0.25) at −0.10 eV.", "The remaining notes are on the crystal's structure and ground state.", "The magnetic order is undecided, since the lowest states are too close to rank with confidence. DFT often gives a metal weak moments that the real one lacks, so this one's may not be real."]}, "run_times": {"this_property": ["Our DFT code, r²SCAN single point with density of states (4 atoms, 605 k-points, 4,000-point k-mesh for the density of states, spin-polarised): 61 s on 4 vCPUs (AMD EPYC)."]}}